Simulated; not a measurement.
{"formula": "Ba4CaInAl5", "space_group": "P-6m2", "property": "optical response and colour of a metal", "method": {"name": "r²SCAN", "program": "dft", "known_error": "In our tests on 21 metals, its reflectance near 633 nm missed the measured one by 4 percentage points in the median, but by 19 to 28 in copper, TiN and AuAl₂, and in an earlier test by 38 in VN."}, "notes": ["The spectrum is that of independent particles, without local fields or spin–orbit coupling. The free electrons' damping isn't calculated, but taken as 0.1 eV. The transitions between bands are smeared by 0.1 eV, and their lifetimes, which would smooth peaks and dips, are left out.", "A reflectance is a flat surface's at normal incidence, and the colour is that of its mirror reflection in daylight. They and ε are means over polarisations. The film is free-standing and has that mean ε, and the sunlight is AM1.5G. The sphere is far smaller than the wavelength, and a value for a range is a mean over photon energy. The dip is the lowest clear local minimum from 390 to 750 nm, and its place is only rough.", "The lowest plasmon is taken as the first energy at which ε₁ rises through zero with an ε₂ under 2, or under 5 if that zero is sharp. The strongest peak of energy loss can lie far higher. Over 8 eV ε₁ often grazes zero, so the plasmon can be many eV wide, and another zero could have counted. Its energy hasn't been tested against measurement."], "structure": {"cell": {"a": 6.048, "c": 10.885}, "sites": [["Ba", "2g", 0, 0, 0.3264], ["Ba", "2h", "1/3", "2/3", 0.1958], ["Ca", "1e", "2/3", "1/3", 0], ["In", "1a", 0, 0, 0], ["Al", "2i", "2/3", "1/3", 0.3207], ["Al", "3k", 0.4868, 0.5132, 0.5]], "relaxed_in": "r²SCAN", "starting_structure": "a calculated one from the Open Quantum Materials Database"}, "values": {"unscreened_plasma_energy_of_free_electrons_eV": 2.52, "polarisation_of_plasmon_and_onset": "none, as they are those of the mean ε", "lowest_plasmon_eV": 10.14, "interband_onset_eV": null, "reflectance_percent": {"450 nm": 45, "550 nm": 50, "633 nm": 51, "650 nm": 52}, "permittivity_at_633_nm": {"ε1": -1.0, "ε2": 17}, "dip_in_reflectance": {"wavelength_nm": 460, "reflectance_percent": 45}, "interband_ε2": {"0.5 eV": 37, "0.75 eV": 33, "1 eV": 32, "1.25 eV": 29, "1.5 eV": 16, "2 eV": 16, "3 eV": 14, "5 eV": 4.1}, "plasmonic_quality_−ε1/ε2_at_633_nm": 0.06, "colour_CIELAB": {"L*": 76, "a*": 1, "b*": 4, "C*": 4}, "sunlight_absorbed_by_an_opaque_piece_percent": 46, "daylight_through_a_10_nm_film_percent": 30, "width_of_hyperbolic_range_eV": 0.0, "absorption_of_a_small_sphere_in_water_um2_per_um3": {"400 to 700 nm": 18, "700 to 1350 nm": 6.6}, "mean_interband_ε2_from_800_to_2500_nm": 29}, "ground_state": {"method": "r²SCAN", "program": "dft", "energy_above_hull_meV_per_atom": 7, "magnetic_order": "none"}, "notes_on_the_results": {"notes": ["The mean ε₁ first rises through zero at 0.56 eV, but with an ε₂ of 37 that is too damped to count as a plasmon. The lowest zero that is sharp, or has little loss, is the plasmon at 10.14 eV.", "The mean ε₂ of the transitions between bands is already over 1 at 0.3 eV, the lowest energy that is looked at, so no onset is given. A clear window, in which it stays under 1 just above the plasmon, is looked for only where the plasmon lies under 5 eV.", "At 633 nm, by axis, ε is −2.0 + 20i across c and 0.89 + 11i along c. Depending on the polarisation, it reflects 56% across c and 43% along c, a contrast of 13 points.", "The absorption of a small sphere of it in water has no strong, clear peak between 0.5 and 5 eV, but rises to 124 μm² per μm³ by 5 eV. The sphere's plasmon needs ε₁ near −3.5 and a small ε₂.", "From 1.89 eV to 2.73 eV, ε₁ is negative for one polarisation and positive for another, and that is the widest of several such stretches. But to count as hyperbolic it has to be larger in size than ε₂ in both, and no such range is 0.05 eV wide. Within that stretch it comes nearest at 2.09 eV, where ε is −2.6 + 18i across c and 1.8 + 12i along c."]}, "run_times": {"this_property": ["r²SCAN single point with independent-particle optics (11 atoms, 196 k-points, 158 bands, k·p interpolation between the k-points): 87 s on 4 vCPUs (AMD EPYC)."]}}